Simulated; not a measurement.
{"formula": "In2O3", "space_group": "Ia-3", "property": "point defect", "of": {"defect": "Ca on In's site", "site": ["In", "24d", 0.2839, 0, 0.25]}, "method": {"name": "HSE06 supercell at one k-point, with the atoms relaxed from where r²SCAN left them after a search in PBEsol, and corrected for its size, with r²SCAN's changes of energy in a larger supercell of 160 atoms", "program": "VASP 6.6.1, with our DFT code for the band gap and the permittivities, and pydefect 0.10.1 for the correction", "known_error": "Only two deep acceptors' levels were checked, which were 0.06 and 0.13 eV deeper than measured; those tests had no larger supercell and no relaxation in the hybrid. This method failed a later check on impurities of many sorts, though it would have passed without the cases in Ge. It missed 11 of 52 measured levels, and we allowed at most a fifth. With each missed one put at a band edge, it was off by 17% of the gap on average, and a guess of mid-gap by 24%. That leaves out 54 more, which it hadn't settled or hadn't been run for. Of the 33 in hosts other than Ge it missed 2, and was off by 9%, against that guess's 24%."}, "notes": ["This Ca has no valence electron left to give once the defect's charge is −1, so at +1 the further holes are on the host's atoms. Only the nearest neighbours are listed, so longer bonds may be left out. An element's sites are numbered in the order in which the structure lists them.", "The remaining notes are on the crystal's structure and ground state.", "The gap of an oxide of Zn, Cd, In or tetravalent Sn in r²SCAN is often half the real one."], "caution": "Some of these results are doubtful; see the notes after them.", "structure": {"cell": {"a": 10.158}, "sites": [["In", "8a", 0, 0, 0], ["In", "24d", 0.2839, 0, 0.25], ["O", "48e", 0.0954, 0.1402, 0.6321]], "relaxed_in": "r²SCAN", "starting_structure": "a measured one from the Crystallography Open Database"}, "values": {"host_band_gap_eV": 2.6, "stable_charges": null, "transition_levels": [{"charges": "+1/-1", "above_valence_band_eV": null, "below_conduction_band_eV": null}]}, "ground_state": {"method": "r²SCAN", "program": "our DFT code", "energy_above_hull_meV_per_atom": 0, "magnetic_order": "none"}, "notes_on_the_results": {"notes": ["Charges from +1 to −1 were calculated, in a supercell of 80 atoms whose images lie 10.2 Å apart. There, at one mean-value k-point, away from Γ, VASP relaxed 39 defect structures with PBEsol, and then, with r²SCAN, the best at each charge that the defect held. A relaxation stops, often at its first step in the second functional, once it is predicted to gain under 4 meV more in the first or 8 meV in the second, and that gain is counted. One that runs out of steps may have up to 50 meV left. The size correction (after Kumagai and Oba) uses a static permittivity of 10.5. Each of two sites of In had its own search through the charges. The numbers here are for the site In2, on which the defect costs least in r²SCAN, to within 0.05 eV, at a charge of 0.", "VASP then relaxed the perfect cell and four of the defect's structures in HSE06, on the same lattice. The perfect cell's atoms hardly moved. The valence-band top is the perfect cell's highest level, moved by r²SCAN's step from its k-point to the true top, and the gap of 2.6 eV is HSE06's by our DFT code.", "The study in r²SCAN has these doubts. At a charge of +1, but for the move of the valence-band top to HSE06's, holes are bound hardly more deeply than in the perfect crystal, if at all, and may lie on the host. So that charge isn't counted. Whether a charge more positive than −1 is stable isn't known, since that turns on an energy that this method can't give. The hybrid started only from its structures, so a level beside a charge of +1 isn't settled here either.", "With r²SCAN, VASP also relaxed the states that are stable or nearly so in a larger supercell, of 160 atoms whose images lie 14.4 Å apart, and corrected them likewise. That changed their energies by −0.02 eV at +1, +0.05 eV at 0 and −0.01 eV at −1. HSE06 wasn't run in that cell, and its energies at those charges are given the same changes.", "As the Fermi level rises through the gap, the defect's charge seems to go from +1 to −1. (+1/−1) isn't settled, and came out 0.96 eV above the valence-band top and 1.63 eV below the conduction-band bottom. It takes more than one electron at once (negative U), and there the charge 0 lies 0.39 eV higher.", "Counting from the valence-band top, the study from r²SCAN's energies, in the same gap, has (+1/−1) at 0.88 eV. Not all of that study's levels are settled.", "At a charge of −1, it has 6 O at 2.24 to 2.36 Å, where In had 6 O at 2.14 to 2.22 Å. At a charge of +1, it has 6 O at 2.24 to 2.29 Å, where In had 6 O at 2.14 to 2.22 Å, and 2 O atoms have moved 0.8 Å off their sites, and two O have formed a bond of 1.49 Å.", "The defect's own relaxation in HSE06 gained 0.04 eV at +1, 0.02 eV at 0 and 0.01 eV at −1.", "The following capture's numbers are only for information, and aren't settled, since one of its two states isn't counted as stable. At a charge of 0 the defect can capture an electron from the conduction-band bottom, which frees 2.02 eV. The atoms then move, by 2.7 amu^½ Å in mass-weighted distance, and give 1.08 eV to phonons, so the emission peaks at 0.94 eV. Of that relaxation, 0.23 eV is the correction for the cell's size, mostly for the ions' polarisation beyond it. The motion and its forces are only those within the cell. By the forces that set off that motion, the phonons' mean energy is 48 meV, and so the Huang–Rhys factor is 23. That makes the band 0.53 eV wide at half its height in the cold, and 0.63 eV at 300 K. The two states' parabolas cross 0.20 eV up, which is the classical barrier to capture without light. Any error in HSE06's gap passes into these energies. This capture is at the level (0/−1), 0.58 eV above the valence-band top and 2.02 eV below the conduction-band bottom. That isn't among the levels above, since the state at a charge of 0 misses being stable by 0.39 eV where it comes nearest. In that state, with one unpaired electron and 62% of the atoms' spin on one O, it has 6 O at 2.19 to 2.56 Å, where In had 6 O at 2.14 to 2.22 Å.", "The levels on the other site are only for information, and are from r²SCAN's energies in the first supercell, counted from HSE06's valence-band top. On In1 it costs 0.02 eV less in mid-gap, and has (+1/0) unsettled at 0.04 eV; (0/−1) at 0.91 eV.", "HSE06 often makes so wide a gap too narrow, by a few tenths of an eV or, in the widest, by over 2 eV, so levels may lie further from one edge or both than is given, and one just inside the true gap may be missed.", "This defect has settled charges or levels only in r²SCAN, so no other functional confirms them.", "Across a series of dopants on In's site in this crystal, r²SCAN and HSE06 mostly agree on the trend of the levels that both give as values. Among 13 dopants, 40 pairs of those levels have the same charges and lie at least 5% of the gap apart in some functional, and both put 38 of these pairs in the same order. That leaves out any level that one of them doesn't settle, on which they may agree less. On whether a dopant can turn positive, negative, both or neither anywhere in the gap, they agree for 12 of the 14 whose stable charges both give. DD-RSH-CAM has too few of those levels to be compared."]}, "run_times": {"this_property": ["Our DFT code, r²SCAN single point (40 atoms, 3×3×3 k-mesh): 7 s on 4 vCPUs (AMD EPYC).", "Our DFT code, HSE06 single point with band energies (40 atoms, 3×3×3 k-mesh, bands at 4 k-points): 1.7 min on 32 vCPUs (AMD EPYC).", "Our DFT code, r²SCAN single point with band energies (40 atoms, 32 k-points, bands at 4 k-points): 18 s on 4 vCPUs (AMD EPYC).", "Our DFT code, r²SCAN DFPT Γ-point phonons, permittivity and Born charges with their ground state (40 atoms, 3×3×3 k-mesh, further k-points of its own for the field's response): 2.6 min on 16 vCPUs (AMD EPYC).", "pydefect, finite-size charge corrections, 57 runs: 2 to 6 s each on 4 vCPUs, summing to 2.5 min.", "Its runs, timed or not, include those on the perfect crystal, and the semilocal search for the defect's structures."]}}